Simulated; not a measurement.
{"formula": "LaMn2C2", "space_group": "I4/mmm", "property": "Bader charges", "method": {"name": "r²SCAN, with Bader's analysis of the density", "program": "our DFT code", "known_error": "In our tests on over 100 crystals, our DFT code's and VASP's mean charges of an element differed by 0.01 e in the median, and by about 0.3 e at most, in perchlorates, where our DFT code's match a calculation with all the electrons."}, "notes": ["A Bader charge is not an oxidation state: in a salt it's usually smaller, and in an alloy it also counts how the atoms share the space.", "Our own script averages the atoms' charges, and gives any maximum of the density on a bond between two like atoms of a non-metal or metalloid to those atoms.", "Electrons between the atoms, as in an electride, count as an atom's unless the density has a maximum there.", "The remaining notes are on the crystal's structure and ground state.", "r²SCAN can give a metal moments that are too large, or that the real one lacks, and can choose the wrong order."], "structure": {"cell": {"a": 3.431, "c": 11.019}, "sites": [["La", "2a", 0, 0, 0], ["Mn", "4d", 0, 0.5, 0.25], ["C", "4e", 0, 0, 0.3422]], "relaxed_in": "r²SCAN", "starting_structure": "a calculated one, made by putting other elements into a structure from the Materials Project or the Crystallography Open Database and relaxing it with the learned potential PET-OMat"}, "values": {"mean_charges_e": {"La": 1.46, "Mn": 0.78, "C": -1.52}, "mean_basin_volumes_Å3": {"La": 20.4, "Mn": 9.4, "C": 12.8}}, "ground_state": {"method": "r²SCAN", "program": "our DFT code", "energy_above_hull_meV_per_atom": 62, "magnetic_order": "ferromagnetic"}, "run_times": {"this_property": ["Our DFT code, r²SCAN single point with Bader charges (5 atoms, 1,568 k-points, spin-polarised): 35 s on 4 vCPUs (AMD EPYC)."]}}